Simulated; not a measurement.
{"formula": "C16H15AgClN3", "space_group": "P-1", "property": "Bader charges", "method": {"name": "r²SCAN+rVV10, with Bader's analysis of the density", "program": "our DFT code", "known_error": "In our tests on over 100 crystals, our DFT code's and VASP's mean charges of an element differed by 0.01 e in the median, and by about 0.3 e at most, in perchlorates, where our DFT code's match a calculation with all the electrons."}, "notes": ["Sites are numbered by element in the order of the structure's list, and are given only where an element's atoms differ by 0.05 e or more.", "A Bader charge is not an oxidation state: in a salt it's usually smaller, and in an alloy it also counts how the atoms share the space.", "Our own script averages the atoms' charges, and gives any maximum of the density on a bond between two like atoms of a non-metal or metalloid to those atoms.", "The remaining notes are on the crystal's structure and ground state.", "r²SCAN+rVV10 puts Cu's and Ag's filled d levels too high, so such a compound's gap is typically 0.6 to 1.1 eV too narrow, and can close."], "structure": {"cell": {"a": 5.941, "b": 11.544, "c": 11.872, "alpha": 111.15, "beta": 102.41, "gamma": 90.87}, "sites": [["Ag", "2i", 0.1751, 0.4972, 0.1208], ["C", "2i", 0.0134, 0.1581, 0.4802], ["C", "2i", 0.0325, 0.3182, 0.0036], ["C", "2i", 0.0179, 0.966, 0.26], ["C", "2i", 0.1497, 0.7587, 0.99], ["C", "2i", 0.1872, 0.9803, 0.7255], ["C", "2i", 0.1878, 0.8839, 0.614], ["C", "2i", 0.2174, 0.1039, 0.4639], ["C", "2i", 0.2206, 0.0069, 0.3534], ["C", "2i", 0.273, 0.274, 0.8452], ["C", "2i", 0.2905, 0.3558, 0.3723], ["C", "2i", 0.2598, 0.6135, 0.8012], ["C", "2i", 0.2919, 0.7297, 0.8989], ["C", "2i", 0.4, 0.2093, 0.1797], ["C", "2i", 0.4328, 0.3253, 0.2775], ["C", "2i", 0.3948, 0.5869, 0.7151], ["C", "2i", 0.4654, 0.8176, 0.9069], ["N", "2i", 0.0267, 0.8687, 0.1462], ["N", "2i", 0.1022, 0.2442, 0.9042], ["N", "2i", 0.1819, 0.8707, 0.0833], ["H", "2i", 0.0082, 0.2344, 0.5656], ["H", "2i", 0.1262, 0.2969, 0.3372], ["H", "2i", 0.1265, 0.5429, 0.7917], ["H", "2i", 0.1964, 0.2488, 0.7467], ["H", "2i", 0.255, 0.4536, 0.4006], ["H", "2i", 0.2664, 0.1391, 0.1707], ["H", "2i", 0.3425, 0.0115, 0.8002], ["H", "2i", 0.3207, 0.3742, 0.8892], ["H", "2i", 0.3451, 0.8399, 0.6014], ["H", "2i", 0.3746, 0.1384, 0.537], ["H", "2i", 0.3756, 0.9615, 0.3386], ["H", "2i", 0.3832, 0.3414, 0.4558], ["H", "2i", 0.4262, 0.2256, 0.8579], ["H", "2i", 0.3685, 0.4953, 0.6416], ["H", "2i", 0.4949, 0.9078, 0.9825], ["Cl", "2i", 0.3151, 0.6875, 0.2881]], "relaxed_in": "r²SCAN+rVV10", "starting_structure": "a measured one from the Crystallography Open Database"}, "values": {"mean_charges_e": {"Ag": 0.42, "C": 0.07, "N": -0.63, "H": 0.06, "Cl": -0.67}, "charges_of_unlike_sites_e": {"C1": -0.02, "C2": 0.37, "C3": 0.31, "C4": 0.48, "C5": -0.02, "C6": -0.02, "C7": -0.02, "C8": 0.0, "C9": 0.31, "C10": -0.02, "C11": -0.05, "C12": -0.01, "C13": -0.04, "C14": -0.01, "C15": -0.04, "C16": -0.04, "N1": -0.39, "N2": -0.85, "N3": -0.64, "H1": 0.07, "H2": 0.03, "H3": 0.05, "H4": 0.09, "H5": 0.03, "H6": 0.05, "H7": 0.07, "H8": 0.08, "H9": 0.07, "H10": 0.08, "H11": 0.08, "H12": 0.03, "H13": 0.09, "H14": 0.06, "H15": 0.04}, "mean_basin_volumes_Å3": {"Ag": 24.6, "C": 10.5, "N": 11.0, "H": 6.5, "Cl": 33.1}}, "ground_state": {"method": "r²SCAN+rVV10", "program": "our DFT code", "energy_above_hull_meV_per_atom": 253, "magnetic_order": "none"}, "notes_on_the_results": {"notes": ["The basins leave out 3% of the cell, where the density is under 0.001 electrons per bohr³.", "The remaining notes are on the crystal's structure and ground state.", "Its volume ends 6% smaller than in the measured structure from which it began. The calculation leaves out thermal and zero-point expansion."]}, "run_times": {"this_property": ["Our DFT code, r²SCAN+rVV10 single point with Bader charges (72 atoms, 60 k-points): 47 s on 16 vCPUs (AMD EPYC)."]}}